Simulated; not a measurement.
{"formula": "CaScZr2N4", "space_group": "Imma", "property": "Bader charges", "method": {"name": "r²SCAN, with Bader's analysis of the density", "program": "our DFT code", "known_error": "In our tests on over 100 crystals, our DFT code's and VASP's mean charges of an element differed by 0.01 e in the median, and by about 0.3 e at most, in perchlorates, where our DFT code's match a calculation with all the electrons."}, "notes": ["Sites are numbered by element in the order of the structure's list, and are given only where an element's atoms differ by 0.05 e or more.", "A Bader charge is not an oxidation state: in a salt it's usually smaller, and in an alloy it also counts how the atoms share the space.", "Our own script averages the atoms' charges, and gives any maximum of the density on a bond between two like atoms of a non-metal or metalloid to those atoms.", "Electrons between the atoms, as in an electride, count as an atom's unless the density has a maximum there."], "values": {"mean_charges_e": {"Ca": 1.38, "Sc": 1.82, "Zr": 2.2, "N": -1.9}, "charges_of_unlike_sites_e": {"Zr1": 2.15, "Zr2": 2.25}, "mean_basin_volumes_Å3": {"Ca": 10.7, "Sc": 9.5, "Zr": 11.1, "N": 14.2}}, "structure": {"cell": {"a": 6.516, "b": 6.58, "c": 9.262}, "sites": [["Ca", "4c", 0.25, 0.25, 0.25], ["Sc", "4a", 0, 0, 0], ["Zr", "4b", 0, 0, 0.5], ["Zr", "4d", 0.25, 0.25, 0.75], ["N", "8h", 0, 0.019, 0.7469], ["N", "8i", 0.2476, 0.25, 0.5078]], "relaxed_in": "r²SCAN", "starting_structure": "a calculated one from the Alexandria database"}, "ground_state": {"method": "r²SCAN", "program": "our DFT code", "energy_above_hull_meV_per_atom": 32, "magnetic_order": "none"}, "run_times": {"this_property": ["Our DFT code, r²SCAN single point with Bader charges (16 atoms, 8×8×8 k-mesh): 16 s on 16 vCPUs (AMD EPYC)."]}}